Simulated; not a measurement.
{"formula": "Cu2SiS3", "space_group": "Cc", "property": "point defect", "of": {"defect": "Cu on Si's site"}, "method": {"name": "DD-RSH-CAM supercell at one k-point, with the atoms held where r²SCAN left them after a search in PBEsol, and corrected for its size", "program": "VASP 6.6.1, with our DFT code for the band gap and the permittivities, and pydefect 0.10.1 for the correction", "known_error": "This sort of defect wasn't checked systematically, but donors' levels deeper than 0.1 eV were 0.4 eV from measured ones on average, and anion vacancies' 0.2 eV."}, "notes": ["Charges from +3 to −3 were calculated, in a supercell of 48 atoms whose images lie 9.6 Å apart. There, at one mean-value k-point, away from Γ, VASP relaxed 19 defect structures with PBEsol, and then, with r²SCAN, the best at each charge that the defect held. A relaxation stops, often at its first step in the second functional, once it is predicted to gain under 4 meV more in the first or 8 meV in the second, and that gain is counted. One that runs out of steps may have up to 50 meV left. The size correction (after Kumagai and Oba) uses a static permittivity of 9.0 to 10.7 by axis.", "Each charge's spin was chosen in PBEsol, at a k-point that splits degenerate levels, so a higher one may be the true one. Only the nearest neighbours are listed, so longer bonds may be left out.", "The remaining notes are on the crystal's structure and ground state.", "r²SCAN puts Cu's and Ag's filled d levels too high, so such a compound's gap is typically 0.6 to 1.1 eV too narrow, and can close."], "caution": "Some of these results are doubtful; see the notes after them.", "structure": {"cell": {"a": 6.308, "b": 11.103, "c": 6.288, "beta": 108.32}, "sites": [["Cu", "4a", 0, 0.0875, 0], ["Cu", "4a", 0, 0.2549, 0.4969], ["Si", "4a", 0.0215, 0.4152, 0.0197], ["S", "4a", 0.3716, 0.4158, 0.1168], ["S", "4a", 0.3821, 0.2387, 0.6171], ["S", "4a", 0.387, 0.0758, 0.1442]], "relaxed_in": "r²SCAN", "starting_structure": "a calculated one from the Materials Project"}, "values": {"host_band_gap_eV": 2.95, "stable_charges": [0, -1, -2, -3], "further_charges_may_be_stable": true, "transition_levels": [{"charges": "0/-1", "above_valence_band_eV": null, "below_conduction_band_eV": null}, {"charges": "-1/-2", "above_valence_band_eV": 1.34, "below_conduction_band_eV": 1.61}, {"charges": "-2/-3", "above_valence_band_eV": 2.75, "below_conduction_band_eV": 0.2}]}, "ground_state": {"method": "r²SCAN", "program": "our DFT code", "energy_above_hull_meV_per_atom": 6, "magnetic_order": "none"}, "notes_on_the_results": {"notes": ["VASP then ran DD-RSH-CAM on six of the defect's structures and on the perfect cell, with the atoms held. Those are the states that were stable in r²SCAN or might become so, and the hybrid hasn't tested any other charge. The valence-band top is the perfect cell's highest level, moved by r²SCAN's step from its k-point to the true top, and the gap of 2.9 eV is DD-RSH-CAM's by our DFT code. DD-RSH-CAM's share of exact exchange falls from 100% at short range to 13% at long range, which is the inverse of the crystal's electronic permittivity, and is half way between at 0.4 Å. In our tests DD-RSH-CAM gives Cu₂O its measured gap, but makes those of CuCl, CuBr and CuI 0.5 to 0.8 eV too wide.", "A carrier that is widely spread in r²SCAN isn't shown to be localised in the hybrid. In so small a cell its exchange with itself and the size correction then make its level too deep, so that isn't settled. In our tests such acceptors came out 0.15 to 0.35 eV deeper than measured.", "A charge of +1 isn't counted, since its last carriers may belong to the host, and stay near the defect only in so small a cell. But it may be a real state of the defect.", "As the Fermi level rises through the gap, the defect's charge seems to go from +1 to 0, then −1, then −2, then −3. (+1/0) isn't settled, and came out 0.35 eV above the valence-band top and 2.60 eV below the conduction-band bottom. (0/−1) isn't settled, and came out 0.80 eV above the valence-band top and 2.15 eV below the conduction-band bottom. (−1/−2) lies 1.34 eV above the valence-band top and 1.61 eV below the conduction-band bottom. (−2/−3) lies 2.75 eV above the valence-band top and 0.20 eV below the conduction-band bottom.", "Counting from the valence-band top, the study from r²SCAN's energies, in HSE06's gap of 2.5 eV, has (0/−1) not settled; (−1/−2) at 1.53 eV; (−2/−3) at 2.15 eV. That puts (−1/−2) 0.93 eV and (−2/−3) 0.30 eV below HSE06's conduction-band bottom.", "At a charge of −3, it has 4 S at 2.23 to 2.31 Å, where Si had 4 S at 2.10 to 2.25 Å. At a charge of −2, with one unpaired electron and 81% of the atoms' spin on one Cu, it has 4 S at 2.20 to 2.35 Å, where Si had 4 S at 2.10 to 2.25 Å. At a charge of −1, with two unpaired electrons and 80% of the atoms' spin on two Cu, it has 4 S at 2.21 to 2.31 Å, where Si had 4 S at 2.10 to 2.25 Å. At a charge of 0, with one unpaired electron and 88% of the atoms' spin on three Cu, it has 4 S at 2.21 to 2.31 Å, where Si had 4 S at 2.10 to 2.25 Å. At a charge of +1, with two unpaired electrons and 86% of the atoms' spin on four Cu, it has 4 S at 2.21 to 2.31 Å, where Si had 4 S at 2.10 to 2.25 Å.", "At a charge of +1, DD-RSH-CAM leaves a force of 1.2 eV/Å, net of any in the perfect cell, on an atom, so that state might gain up to some tenths of an eV by relaxing.", "Where Cu has a partly filled d or f shell, its levels are less sure, since its structures and spins are r²SCAN's, and a hybrid too can misplace such a shell. That near the conduction-band bottom, and at so high a charge, (−2/−3) may not lie in the gap at all, given the error of the correction for the cell's size."]}, "run_times": {"this_property": ["Our DFT code, r²SCAN DFPT permittivity and Born charges with their ground state (12 atoms, 80 k-points, further k-points of its own for the field's response): 5 s on one H100 GPU.", "Our DFT code, RPA@r²SCAN dielectric matrix at one q-point with its ground state (12 atoms, 3 k-points, 872 empty bands, 150 eV screening cutoff): 25 s on 16 vCPUs (AMD EPYC).", "Our DFT code, DD-RSH-CAM single point (12 atoms, 45 k-points): 66 s on 16 vCPUs (AMD EPYC).", "Our DFT code, DD-RSH-CAM's screened stand-in single point with band energies (12 atoms, 45 k-points, bands at 4 k-points): 3.1 min on 16 vCPUs (AMD EPYC).", "Our DFT code, r²SCAN single point (12 atoms, 45 k-points): 6 s on 4 vCPUs (AMD EPYC 9R45).", "Our DFT code, HSE06 single point with band energies (12 atoms, 45 k-points, bands at 4 k-points): 86 s on 16 vCPUs (AMD EPYC).", "Our DFT code, r²SCAN single point with band energies (12 atoms, 108 k-points, bands at 4 k-points): 20 s on 4 vCPUs (AMD EPYC).", "Our DFT code, r²SCAN DFPT Γ-point phonons, permittivity and Born charges with their ground state (12 atoms, 80 k-points, further k-points of its own for the field's response): 86 s on 16 vCPUs (AMD EPYC).", "pydefect, finite-size charge corrections, 34 runs: 2 to 4 s each on 4 vCPUs (AMD EPYC), summing to 90 s.", "Its runs, timed or not, include those on the perfect crystal, and the semilocal search for the defect's structures."]}}